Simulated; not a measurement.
{"formula": "YTeS", "space_group": "Immm", "property": "Bader charges", "method": {"name": "r²SCAN+rVV10, with Bader's analysis of the density", "program": "our DFT code", "known_error": "In our tests on over 100 crystals, our DFT code's and VASP's mean charges of an element differed by 0.01 e in the median, and by about 0.3 e at most, in perchlorates, where our DFT code's match a calculation with all the electrons."}, "notes": ["A Bader charge is not an oxidation state: in a salt it's usually smaller, and in an alloy it also counts how the atoms share the space.", "Our own script averages the atoms' charges, and gives any maximum of the density on a bond between two like atoms of a non-metal or metalloid to those atoms.", "Electrons between the atoms, as in an electride, count as an atom's unless the density has a maximum there.", "The values leave out spin–orbit coupling."], "structure": {"cell": {"a": 4.083, "b": 5.659, "c": 13.545}, "sites": [["Y", "4i", 0, 0, 0.3392], ["Te", "4g", 0, 0.2463, 0], ["S", "4j", 0.5, 0, 0.2134]], "relaxed_in": "r²SCAN+rVV10", "starting_structure": "a calculated one from the Alexandria database"}, "values": {"mean_charges_e": {"Y": 1.96, "Te": -0.63, "S": -1.34}, "mean_basin_volumes_Å3": {"Y": 15.2, "Te": 34.5, "S": 28.5}}, "ground_state": {"method": "r²SCAN+rVV10", "program": "our DFT code", "energy_above_hull_meV_per_atom": 46, "magnetic_order": "none"}, "run_times": {"this_property": ["Our DFT code, r²SCAN+rVV10 single point with Bader charges (6 atoms, 560 k-points): 20 s on 4 vCPUs (AMD EPYC)."]}}